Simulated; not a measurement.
{"formula": "Rb3Nd2TbTe6", "space_group": "C2/m", "property": "Bader charges", "method": {"name": "r²SCAN+rVV10, with Bader's analysis of the density", "program": "our DFT code", "known_error": "In our tests on ten compounds of lanthanides with 4f in the core, our DFT code's charge on the lanthanide was 0.03 to 0.08 e higher than VASP's, and no other element's differed by more."}, "notes": ["A Bader charge is not an oxidation state: in a salt it's usually smaller, and in an alloy it also counts how the atoms share the space.", "Our own script averages the atoms' charges, and gives any maximum of the density on a bond between two like atoms of a non-metal or metalloid to those atoms.", "The values leave out spin–orbit coupling.", "The remaining notes are on the crystal's structure and ground state.", "Nd and Tb are calculated as trivalent, with their 4f electrons held in the core, so those moments and levels are left out. Their PAW files are pslibrary's, regenerated with an added f projector that was set by agreement with VASP.", "The ground state leaves out spin–orbit coupling, which may narrow its gap.", "The gap in r²SCAN+rVV10 is typically 20 to 30% too narrow, by our tests."], "values": {"mean_charges_e": {"Rb": 0.78, "Nd": 1.79, "Tb": 1.8, "Te": -1.28}, "mean_basin_volumes_Å3": {"Rb": 29.8, "Nd": 21.6, "Tb": 18.7, "Te": 51.2}}, "structure": {"cell": {"a": 7.916, "b": 13.712, "c": 8.849, "beta": 107.36}, "sites": [["Rb", "2a", 0, 0, 0], ["Rb", "4g", 0, 0.3311, 0], ["Nd", "4h", 0, 0.1664, 0.5], ["Tb", "2d", 0, 0.5, 0.5], ["Te", "4i", 0.2424, 0, 0.7069], ["Te", "8j", 0.2319, 0.3366, 0.7059]], "relaxed_in": "r²SCAN+rVV10", "starting_structure": "a calculated one from the Alexandria database"}, "ground_state": {"method": "r²SCAN+rVV10", "program": "our DFT code", "energy_above_hull_meV_per_atom": 0, "magnetic_order_without_4f_moments": "none"}, "run_times": {"this_property": ["Our DFT code, r²SCAN+rVV10 single point with Bader charges (12 atoms, 100 k-points): 18 s on 16 vCPUs (Intel Xeon)."]}}